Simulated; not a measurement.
{"formula": "Mg4Te3S", "space_group": "Pmn2_1", "property": "Seebeck coefficient against doping and temperature", "of": {"carriers": "electrons"}, "method": {"name": "Boltzmann equation at a constant relaxation time, on HSE06's bands with spin–orbit coupling, as our own script fitted them to its levels and r²SCAN's", "program": "The DFT code and BoltzTraP2 26.3.1", "known_error": "In our only tests with gaps over 1 eV in r²SCAN, on three oxides and TiCoSb, whose gaps reach 2.2 eV, it fell short of all 14 measured coefficients, typically by a third. Our checks add no k-points between the lines that a note describes, so a value can occasionally be off by several times what they show, above all where many bands cross near an edge, as in a supercell."}, "notes": ["Each mass is that of one parabolic band with as many electrons and the same conductivity or Seebeck coefficient.", "The values without an axis are for grains of all orientations side by side.", "While one sign of carrier conducts, the coefficient depends on how the relaxation time changes with energy, and not on its length. The second set of values has scattering in proportion to the density of states, which in doped crystals missed measurements by more, nearly always falling short, and sometimes had the wrong sign.", "Doping only moves the Fermi level in the static crystal's bands, which is crude at 10²¹ per cm³. Phonon drag and polarons are left out, and whether the crystal can be so doped or so heated isn't calculated.", "The remaining notes are on the crystal's structure and ground state.", "The gap in r²SCAN+rVV10 is typically 20 to 30% too narrow, by our tests.", "With spin–orbit coupling a gap in r²SCAN+rVV10 is usually too narrow, so it needn't be nearer the real one than the gap without."], "caution": "The crystal's structure or ground state is in some doubt; see the notes after the results.", "values": {"net_doping_per_cm3": [1e+18, 1e+19, 1e+20, 1e+21], "seebeck_coefficient_microvolt_per_K": {"300 K": [-293, -121, -29, null], "600 K": [-385, -197, -66, null], "900 K": [-445, -253, -113, null]}, "seebeck_coefficient_with_scattering_by_density_of_states_microvolt_per_K": {"300 K": [-248, null, -8, null], "600 K": [-333, -149, -15, null], "900 K": [-384, -192, -31, null]}, "seebeck_coefficient_by_axis_microvolt_per_K": {"a": {"300 K": [null, null, -29, null], "600 K": [-386, -199, -71, null], "900 K": [-450, -259, -128, null]}, "b": {"300 K": [-293, -120, -29, null], "600 K": [-384, -196, -65, null], "900 K": [-443, -251, -108, null]}, "c": {"300 K": [-293, -121, -30, null], "600 K": [-384, -196, -61, null], "900 K": [-442, -250, -102, null]}}, "conductivity_over_relaxation_time_1e18_per_ohm_m_s": {"300 K": [0.13, 1.3, 11, null], "600 K": [0.12, 1.2, 10, null], "900 K": [0.11, 1.1, 9.3, null]}, "conductivity_over_relaxation_time_by_axis_1e18_per_ohm_m_s": {"a": {"300 K": [null, 1.2, 10, null], "600 K": [0.12, 1.2, 10, null], "900 K": [0.11, 1.1, 9.6, null]}, "b": {"300 K": [0.13, 1.2, 10, null], "600 K": [0.12, 1.2, 9.6, null], "900 K": [0.11, 1.1, 8.8, null]}, "c": {"300 K": [0.14, 1.3, 11, null], "600 K": [0.13, 1.3, 10, null], "900 K": [0.12, 1.2, 9.4, null]}}, "fermi_level_above_the_conduction_band_bottom_eV": {"300 K": [-0.02, 0.07, 0.33, null], "600 K": [-0.1, 0.04, 0.32, null], "900 K": [-0.2, -0.01, 0.28, null]}, "conductivity_mass_in_electron_masses": {"300 K": [0.22, 0.22, 0.27, null], "600 K": [0.23, 0.23, 0.28, null], "900 K": [0.25, 0.25, 0.3, null]}, "seebeck_mass_in_electron_masses": {"300 K": [0.21, 0.21, 0.21, null], "600 K": [0.21, 0.22, 0.24, null], "900 K": [0.23, 0.23, 0.3, null]}, "highest_power_factor_over_relaxation_time_1e10_W_per_m_K2_s": {"300 K": 2.3, "600 K": 12, "900 K": 26}, "doping_at_that_power_factor_per_cm3": {"300 K": 2e+20, "600 K": 3e+20, "900 K": 4e+20}, "seebeck_coefficient_at_that_power_factor_microvolt_per_K": {"300 K": -35, "600 K": -73, "900 K": -104}, "with_a_coefficient_of_at_least_100_microvolt_per_K": {"highest_power_factor_over_relaxation_time_1e10_W_per_m_K2_s": {"300 K": 1.8, "600 K": 5.2}, "doping_at_that_power_factor_per_cm3": {"300 K": 8e+18, "600 K": 3e+19}, "seebeck_coefficient_at_that_power_factor_microvolt_per_K": {"300 K": -133, "600 K": -133}}, "gap_of_these_bands_eV": 3.14}, "structure": {"cell": {"a": 8.837, "b": 7.648, "c": 7.172}, "sites": [["Mg", "2a", 0, 0.1335, 0], ["Mg", "2a", 0, 0.8259, 0.4546], ["Mg", "4b", 0.2308, 0.6783, 0.0009], ["Te", "2a", 0, 0.1581, 0.6114], ["Te", "4b", 0.2481, 0.3301, 0.1127], ["S", "2a", 0, 0.8285, 0.1112]], "relaxed_in": "r²SCAN+rVV10", "starting_structure": "a calculated one from the Alexandria database"}, "ground_state": {"method": "r²SCAN+rVV10", "program": "dft", "energy_above_hull_meV_per_atom": 28, "magnetic_order": "none"}, "notes_on_the_results": {"notes": ["The bands are r²SCAN's, corrected by a fit to HSE06's own levels at 35 k-points. Near the edges the fit misses a point that is left out of it by about 7 meV, on average.", "The bands have a gap of 3.14 eV, against a gap of 2.95 eV in r²SCAN with spin–orbit coupling.", "Within 0.3 eV of their bottom, the conduction bands have minima at Γ (one valley).", "The sums count the calculated bands' states within 1.2 eV of the band edges, with BoltzTraP2's limit on the Fermi function's argument (fd._FD_XMAX) set to 60. For the second set, our script finds the mean squared velocity at each energy in bins of 0.005 meV, on up to eight randomly shifted k-meshes.", "BoltzTraP2 interpolated the bands from 274 k-points that symmetry leaves distinct, and misses further points near the edges by about 1 meV. The crystal's lattice planes lie up to 8.8 Å apart, so each k-point near a band edge was put on a line of 12 across the zone, at right angles to those planes. As a check, the sums were repeated with lines of half as many, and with a Fourier series that is smoother from one line to the next, each time with other random shifts. That changes the given tables of Seebeck coefficients and conductivities by 4% or less, with a coefficient's size taken as at least 86 μV/K and at most 500. Any that it changes by over 5%, or doesn't give, is null, as is an axis's coefficient wherever its conductivity is. So is any mass or power factor that rests on one, or itself changes by over 10%, or whose best doping isn't settled.", "A Seebeck coefficient is also null where the Fermi level would lie over 0.5 eV beyond the gap, which wasn't calculated.", "The highest power factor is sought among the dopings of 10¹⁷ to 10²¹ per cm³ that give the coefficient the carriers' own sign, and leave the Fermi level within 0.5 eV of the gap. At 300, 600 and 900 K it is still rising at one of those limits. At 300 and 600 K its coefficient is under 100 μV/K in size, so the carriers' own conduction of heat would leave a poor thermoelectric.", "The remaining notes are on the crystal's structure and ground state.", "Learned potentials relaxed some other structures of this formula and put them higher, and DFT didn't calculate them, so one may still be lower."]}, "run_times": {"this_property": ["r²SCAN single point, 2 runs (16 atoms): 15 s (24 k-points) and 38 s (96 k-points) on 4 vCPUs (AMD EPYC).", "r²SCAN single point with band energies (16 atoms, 24 k-points, bands at 57 k-points): 16 s on 16 vCPUs (AMD EPYC).", "r²SCAN single point with band energies (16 atoms, 24 k-points, bands at 11 k-points): 25 s on 4 vCPUs (AMD EPYC).", "r²SCAN+SOC single point with band energies, 4 runs (16 atoms, 24 k-points): from 22 s (bands at 5 k-points) to 67 s (bands at 44 k-points) on 16 vCPUs (AMD EPYC), summing to 3.0 min.", "Gaussian-process model of a hybrid's correction to the bands, 3 runs: 1 to 2 s each on 4 vCPUs (AMD EPYC), summing to 4 s.", "HSE06+SOC single point with band energies, 3 runs (16 atoms, 8 k-points, light settings): from 2.1 min (bands at 9 k-points) to 2.6 min (bands at 12 k-points) on 32 vCPUs (AMD EPYC), summing to 6.9 min.", "r²SCAN+SOC single point with band energies, 3 runs (16 atoms, 24 k-points): from 74 s to 3.3 min (both of those: bands at 70 k-points) on 16 vCPUs (Intel Xeon), summing to 6.6 min.", "BoltzTraP2, band interpolation and Boltzmann transport, 3 runs (16 atoms, 30 bands): from 23 s to 29 s (both of those: 274 irreducible k-points) on 4 vCPUs (AMD EPYC), summing to 79 s.", "BoltzTraP2, band interpolation and search for valleys (16 atoms, 30 bands, 71 irreducible k-points): 4 s on 4 vCPUs (AMD EPYC).", "Together these used 6.5 vCPU-hours."]}}